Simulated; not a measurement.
{"material": "amorphous B₅₄Si₃₁Ti₁₅ oxide", "nominal_atomic_percent": {"B": 19.78, "O": 63.37, "Si": 11.36, "Ti": 5.49}, "how_its_cells_were_made": "The learned potential PET-MAD-S 1.6 cooled 6 melts of about 101 atoms (starting temperature 4000 to 4400 K) at 110 to 120 K/ps, with its pressure corrected to DFT's, to 45% of their starting temperature, and then to 300 K in a few ps. VASP, in r²SCAN+rVV10 without spin, then relaxed each glass's atoms and volume at 0 K. Springs kept the hot anions from pairing. So fast a quench leaves more disorder than a real glass has, and the composition may really crystallise or unmix.", "cell": "Number 2 of 6. One cell's values scatter about the glass's.", "atoms_in_the_cell": {"B": 20, "O": 64, "Si": 12, "Ti": 5}, "structure": {"method": "A learned potential's quench, last relaxed in r²SCAN+rVV10 by our DFT code.", "cubic_cell_side_angstrom": 11.105, "positions_angstrom": {"B": [[0.03, 0.8, 5.12], [3.76, 5.56, 9.79], [4.11, 4.35, 0.92], [1.38, 5.53, 10.5], [7.19, 10.49, 1.98], [5.51, 6.83, 8.33], [11.01, 9.21, 0.36], [4.54, 2.06, 11.06], [6.66, 4.89, 7.72], [3.68, 1.37, 4.4], [7.47, 8.9, 4.46], [8.05, 1.42, 1.3], [8.69, 8.58, 1.28], [6.33, 6.81, 3.46], [11.08, 10.72, 9.53], [7.7, 6.28, 1.35], [5.71, 3.01, 8.83], [9.46, 8.93, 5.87], [8.76, 8.34, 8.3], [2.8, 8.77, 4.53]], "O": [[3.51, 9.58, 1.37], [6.65, 4.38, 6.46], [0.94, 8.87, 1.17], [8.73, 8.86, 7.03], [0.77, 6.48, 5.21], [4.65, 10.45, 6.26], [10.79, 5.0, 7.87], [5.46, 9.46, 10.79], [9.21, 3.33, 10.32], [6.65, 6.4, 2.2], [0.51, 2.43, 7.8], [0.44, 10.88, 8.25], [3.93, 4.95, 2.13], [2.67, 1.98, 3.73], [10.19, 4.5, 1.41], [0.19, 9.54, 10.16], [8.78, 9.17, 4.72], [2.41, 5.5, 9.6], [6.66, 6.26, 7.87], [4.36, 5.13, 10.93], [5.27, 2.51, 7.61], [7.77, 1.09, 11.08], [0.97, 3.95, 5.74], [9.74, 9.29, 0.82], [5.22, 6.3, 4.05], [4.27, 0.25, 3.88], [10.81, 8.8, 5.82], [2.76, 0.93, 8.01], [8.36, 2.69, 1.64], [0.97, 2.66, 1.81], [9.59, 3.29, 6.33], [9.9, 0.59, 5.69], [5.65, 0.01, 8.55], [5.26, 2.46, 9.97], [9.5, 7.24, 8.64], [5.87, 10.77, 1.87], [0.87, 7.34, 7.71], [10.43, 0.65, 10.15], [1.53, 4.92, 0.61], [1.17, 0.69, 5.9], [7.61, 9.19, 1.85], [0.24, 6.17, 10.12], [1.65, 0.16, 2.0], [8.36, 1.39, 8.09], [1.94, 9.07, 3.52], [7.97, 8.98, 9.22], [4.26, 0.74, 0.15], [5.38, 8.18, 8.28], [0.13, 1.19, 3.83], [4.47, 6.05, 8.75], [5.23, 3.7, 4.09], [6.55, 4.08, 8.84], [4.15, 8.81, 4.31], [8.04, 0.43, 2.22], [7.14, 7.62, 4.19], [0.88, 4.87, 3.21], [4.09, 2.98, 0.86], [7.09, 1.81, 5.42], [2.33, 8.47, 5.78], [8.66, 7.22, 1.12], [3.04, 5.14, 4.64], [6.55, 9.92, 4.46], [4.13, 1.84, 5.63], [7.78, 5.1, 0.66]], "Si": [[4.34, 4.99, 3.69], [1.22, 0.97, 7.51], [2.03, 9.69, 2.02], [4.97, 10.13, 4.71], [8.88, 3.93, 0.69], [0.91, 7.79, 6.16], [11.04, 3.7, 6.95], [0.62, 4.24, 1.77], [4.74, 10.43, 0.77], [1.43, 5.11, 4.7], [1.39, 1.5, 2.85], [10.91, 6.46, 8.57]], "Ti": [[6.2, 9.52, 9.16], [4.44, 0.74, 7.38], [8.68, 1.74, 6.34], [8.95, 1.61, 9.79], [5.77, 2.98, 5.67]]}}, "density": {"method": "The volume that VASP's r²SCAN+rVV10 gave after the learned potential's quench.", "known_error": "It was 4% from the measured density (root mean square) in 45 oxide glasses and dense films.", "g_per_cm3": 2.2}, "thermal_conductivity": {"method": "Calculated by the harmonic theory of Allen and Feldman, in r²SCAN+rVV10 without spin, by our plane-wave PAW DFT code. That relaxed the cell's atoms again at its volume, to 0.003 eV/Å, and found its force constants by perturbation theory, at 500 eV and Γ. They were interpolated to 4×4×4 wavevectors, with the long-ranged forces of the Born charges. A mode's diffusivity sums its couplings to the others by the heat flux, and we gave that sum's delta function a Gaussian's standard deviation of 1.7 meV, which is four spacings of the lower half of the modes. The modes have Bose–Einstein statistics, and the structure is frozen at every temperature. Anharmonicity, the long free paths of sound waves, any electrons' heat and a film's interfaces are left out.", "known_error": "It usually reads low, and it failed its check on films. For about 55 bulk oxide glasses at room temperature, it gave a median 0.8 of the measured value, and 0.65 to 1.1 for eight in ten. About a quarter of those were measured as diffusivities, which we multiplied by our own heat capacities. For 19 oxide and nitride films the median was 0.8 too, but that range was 0.5 to 1.6, and it predicted the changes between one laboratory's films no better than assuming none. In–Zn and In–Ga–Zn oxides read 0.45 to 0.75, and no oxide of Hf or Zr could be checked. Other temperatures are nearly unchecked, and the cold values can be much lower still, as Si₃N₄'s was at 100 K.", "cautions": ["Some of these results are doubtful; see the notes after them."], "at_300_k_w_per_m_k": 0.652, "along_x_y_and_z_at_300_k_w_per_m_k": [0.696, 0.619, 0.64], "by_temperature_w_per_m_k": {"100 K": 0.352, "150 K": 0.458, "200 K": 0.538, "250 K": 0.601, "300 K": 0.652, "400 K": 0.73, "500 K": 0.785, "600 K": 0.824}, "notes_on_the_results": {"cautions": ["In this cell, some interpolated modes away from Γ are imaginary, and are left out."]}}, "dielectric_response": {"method": "Perturbation theory in r²SCAN+rVV10 by our DFT code, on a shifted 2×2×2 mesh, with the ions' part from the harmonic modes at Γ. One soft mode can dominate that part in a cell.", "known_error": "These weren't themselves checked against measurements. In 356 oxide cells both constants were a median 2% above those of a method in VASP, whose static constant erred by about 25% against measured oxides. That one was 1.6 to 1.8 times too high for five of nine films with much La or Zr, and only 0.4 to 0.6 of the four highest measured constants, those of Nb₂O₅, SrTa₂O₆, LaLuO₃ and a bismuth borate.", "electronic_dielectric_constant": 2.43, "static_dielectric_constant": 4.32, "mean_born_charges_e": {"B": 2.37, "O": -1.68, "Si": 3.46, "Ti": 3.79}}, "run_times": ["r²SCAN+rVV10 relaxation, perturbation theory with a field and Allen–Feldman sums in our DFT code (101 atoms): 458 s on 16 vCPUs (AMD EPYC)."]}